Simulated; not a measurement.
{"formula": "KScSiSe4", "space_group": "P2_1/m", "property": "Bader charges", "method": {"name": "r²SCAN+rVV10, with Bader's analysis of the density", "program": "our DFT code", "known_error": "In our tests on over 100 crystals, our DFT code's and VASP's mean charges of an element differed by 0.01 e in the median, and by about 0.3 e at most, in perchlorates, where our DFT code's match a calculation with all the electrons."}, "notes": ["A Bader charge is not an oxidation state: in a salt it's usually smaller, and in an alloy it also counts how the atoms share the space.", "Our own script averages the atoms' charges, and gives any maximum of the density on a bond between two like atoms of a non-metal or metalloid to those atoms.", "The remaining notes are on the crystal's structure and ground state.", "The gap in r²SCAN+rVV10 is typically 20 to 30% too narrow, by our tests."], "values": {"mean_charges_e": {"K": 0.84, "Sc": 1.82, "Si": 2.3, "Se": -1.24}, "mean_basin_volumes_Å3": {"K": 21.9, "Sc": 11.5, "Si": 7.5, "Se": 35.5}}, "structure": {"cell": {"a": 6.406, "b": 6.86, "c": 8.772, "beta": 108.33}, "sites": [["K", "2e", 0.2374, 0.25, 0.054], ["Sc", "2e", 0.2243, 0.25, 0.5513], ["Si", "2e", 0.7717, 0.25, 0.6658], ["Se", "2e", 0.5439, 0.25, 0.4138], ["Se", "2e", 0.5721, 0.25, 0.8339], ["Se", "4f", 0.0129, 0.5039, 0.7051]], "relaxed_in": "r²SCAN+rVV10", "starting_structure": "a calculated one from the Alexandria database"}, "ground_state": {"method": "r²SCAN+rVV10", "program": "our DFT code", "energy_above_hull_meV_per_atom": 31, "magnetic_order": "none"}, "run_times": {"this_property": ["Our DFT code, r²SCAN+rVV10 single point with Bader charges (14 atoms, 120 k-points): 17 s on 16 vCPUs (Intel Xeon)."]}}